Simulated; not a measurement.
{"formula": "ScZrZn2Ga2", "space_group": "P-3m1", "property": "optical response and colour of a metal", "method": {"name": "r²SCAN", "program": "dft", "known_error": "In our tests on 21 metals, its reflectance near 633 nm missed the measured one by 4 percentage points in the median, but by 19 to 28 in copper, TiN and AuAl₂, and in an earlier test by 38 in VN."}, "notes": ["The spectrum is that of independent particles, without local fields or spin–orbit coupling. The free electrons' damping isn't calculated, but taken as 0.1 eV. The transitions between bands are smeared by 0.1 eV, and their lifetimes, which would smooth peaks and dips, are left out.", "A reflectance is a flat surface's at normal incidence, and the colour is that of its mirror reflection in daylight. They and ε are means over polarisations. The film is free-standing and has that mean ε, and the sunlight is AM1.5G. The sphere is far smaller than the wavelength, and a value for a range is a mean over photon energy. The dip is the lowest clear local minimum from 390 to 750 nm, and its place is only rough.", "The lowest plasmon is taken as the first energy at which ε₁ rises through zero with an ε₂ under 2, or under 5 if that zero is sharp. The strongest peak of energy loss can lie far higher. Over 8 eV ε₁ often grazes zero, so the plasmon can be many eV wide, and another zero could have counted. Its energy hasn't been tested against measurement."], "structure": {"cell": {"a": 4.268, "c": 6.507}, "sites": [["Sc", "1a", 0, 0, 0], ["Zr", "1b", 0, 0, 0.5], ["Zn", "2d", "1/3", "2/3", 0.2459], ["Ga", "2d", "1/3", "2/3", 0.7545]], "relaxed_in": "r²SCAN", "starting_structure": "a calculated one from the Open Quantum Materials Database"}, "values": {"unscreened_plasma_energy_of_free_electrons_eV": 3.47, "least_unscreened_plasma_energy_over_polarisations_eV": 2.93, "polarisation_of_plasmon_and_onset": "across c", "lowest_plasmon_eV": 14.63, "interband_onset_eV": null, "reflectance_percent": {"450 nm": 43, "550 nm": 48, "633 nm": 50, "650 nm": 50}, "permittivity_at_633_nm": {"ε1": 3.5, "ε2": 18}, "dip_in_reflectance": {"wavelength_nm": 430, "reflectance_percent": 42}, "interband_ε2": {"0.5 eV": 40, "0.75 eV": 42, "1 eV": 31, "1.25 eV": 26, "1.5 eV": 22, "2 eV": 17, "3 eV": 14, "5 eV": 13}, "colour_CIELAB": {"L*": 75, "a*": -1, "b*": 5, "C*": 5}, "sunlight_absorbed_by_an_opaque_piece_percent": 47, "daylight_through_a_10_nm_film_percent": 27, "width_of_hyperbolic_range_eV": 0.0, "absorption_of_a_small_sphere_in_water_um2_per_um3": {"400 to 700 nm": 14, "700 to 1350 nm": 5.4}, "mean_interband_ε2_from_800_to_2500_nm": 32}, "ground_state": {"method": "r²SCAN", "program": "dft", "energy_above_hull_meV_per_atom": 22, "magnetic_order": "none"}, "notes_on_the_results": {"notes": ["The free electrons' plasma energy is 3.47 eV (3.7 across c and 2.9 along c). The plasmon is given for light polarised across c, where the crystal conducts best. That polarisation's ε₁ first rises through zero at 0.67 eV, but with an ε₂ of 27 that is too damped to count as a plasmon. The lowest zero that is sharp, or has little loss, is the plasmon at 14.63 eV.", "Up to 8 eV, the mean ε₂ of the transitions between bands has local peaks of 46 at 0.6 eV and 16 at 3.4 eV. For light polarised across c, the ε₂ of the transitions between bands is already over 1 at 0.3 eV, the lowest energy that is looked at, so no onset is given. A clear window, in which it stays under 1 just above the plasmon, is looked for only where the plasmon lies under 5 eV.", "At 633 nm, by axis, ε is 6.9 + 17i across c and −3.3 + 20i along c. Depending on the polarisation, it reflects 46% across c and 57% along c, a contrast of 11 points.", "The absorption of a small sphere of it in water has no strong, clear peak between 0.5 and 5 eV, but rises to 41 μm² per μm³ by 5 eV. The sphere's plasmon needs ε₁ near −3.5 and a small ε₂.", "From 0.70 eV to 2.57 eV, ε₁ is negative for one polarisation and positive for another, and that is the widest of several such stretches. But to count as hyperbolic it has to be larger in size than ε₂ in both, and no such range is 0.05 eV wide. Within that stretch it comes nearest at 1.01 eV, where ε is 9.2 + 26i across c and −16 + 42i along c."]}, "run_times": {"this_property": ["r²SCAN single point with independent-particle optics (6 atoms, 700 k-points, 78 bands, k·p interpolation between the k-points): 45 s on 4 vCPUs (AMD EPYC)."]}}